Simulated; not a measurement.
{"formula": "Sc2W3O12", "space_group": "Pbcn", "property": "Seebeck coefficient against doping and temperature", "of": {"carriers": "holes"}, "method": {"name": "Boltzmann equation at a constant relaxation time, on HSE06's bands without spin–orbit coupling, as our own script fitted them to its levels and r²SCAN's", "program": "The DFT code and BoltzTraP2 26.3.1", "known_error": "In our only tests with gaps over 1 eV in r²SCAN, on three oxides and TiCoSb, whose gaps reach 2.2 eV, it fell short of all 14 measured coefficients, typically by a third. Those tests were with spin–orbit coupling. Our checks add no k-points between the lines that a note describes, so a value can occasionally be off by several times what they show, above all where many bands cross near an edge, as in a supercell."}, "notes": ["Each mass is that of one parabolic band with as many holes and the same conductivity or Seebeck coefficient.", "The values without an axis are for grains of all orientations side by side.", "While one sign of carrier conducts, the coefficient depends on how the relaxation time changes with energy, and not on its length. The second set of values has scattering in proportion to the density of states, which in doped crystals missed measurements by more, nearly always falling short, and sometimes had the wrong sign.", "Doping only moves the Fermi level in the static crystal's bands, which is crude at 10²¹ per cm³. Phonon drag and polarons are left out, and whether the crystal can be so doped or so heated isn't calculated.", "The remaining notes are on the crystal's structure and ground state.", "In a wide-gap oxide of Ti, V, Nb, Ta, Mo or W, the gap in r²SCAN is typically 0 to 15% below the measured edge of absorption, by our tests."], "caution": "Some of these results are doubtful; see the notes after them.", "structure": {"cell": {"a": 13.365, "b": 9.621, "c": 9.718}, "sites": [["Sc", "8d", 0.119, 0.2493, 0.0342], ["W", "4c", 0, 0.9755, 0.25], ["W", "8d", 0.1444, 0.3959, 0.3809], ["O", "8d", 0.0275, 0.3216, 0.4247], ["O", "8d", 0.0604, 0.1301, 0.8742], ["O", "8d", 0.0904, 0.0828, 0.1689], ["O", "8d", 0.1397, 0.4219, 0.9081], ["O", "8d", 0.1692, 0.3634, 0.2044], ["O", "8d", 0.2392, 0.3212, 0.4853]], "relaxed_in": "r²SCAN", "starting_structure": "a measured one from the Crystallography Open Database"}, "values": {"net_doping_per_cm3": [1e+18, 1e+19, 1e+20, 1e+21], "seebeck_coefficient_microvolt_per_K": {"300 K": [710, 512, 316, 133], "600 K": [797, 599, 401, 207], "900 K": [844, 645, 447, 251]}, "seebeck_coefficient_with_scattering_by_density_of_states_microvolt_per_K": {"300 K": [629, 431, 237, 66], "600 K": [738, 539, 342, 153], "900 K": [798, 600, 402, 209]}, "seebeck_coefficient_by_axis_microvolt_per_K": {"a": {"300 K": [null, null, null, null], "600 K": [null, null, null, null], "900 K": [null, null, null, null]}, "b": {"300 K": [698, 500, 303, 115], "600 K": [782, 584, 386, 192], "900 K": [831, 633, 435, 239]}, "c": {"300 K": [720, 522, 326, 139], "600 K": [799, 600, 402, 207], "900 K": [838, 640, 442, 244]}}, "conductivity_over_relaxation_time_1e18_per_ohm_m_s": {"300 K": [0.0045, 0.045, 0.43, 3.4], "600 K": [0.0023, 0.023, 0.23, 2.0], "900 K": [0.0016, 0.016, 0.16, 1.5]}, "conductivity_over_relaxation_time_by_axis_1e18_per_ohm_m_s": {"a": {"300 K": [null, null, null, null], "600 K": [null, null, null, null], "900 K": [null, null, null, null]}, "b": {"300 K": [0.0056, 0.056, 0.54, 4.0], "600 K": [0.0026, 0.026, 0.25, 2.2], "900 K": [0.0017, 0.017, 0.17, 1.5]}, "c": {"300 K": [0.0052, 0.052, 0.51, 4.1], "600 K": [0.0028, 0.028, 0.28, 2.5], "900 K": [0.0019, 0.019, 0.19, 1.8]}}, "fermi_level_below_the_valence_band_top_eV": {"300 K": [-0.15, -0.09, -0.03, 0.04], "600 K": [-0.38, -0.26, -0.14, -0.01], "900 K": [-0.62, -0.44, -0.26, -0.08]}, "conductivity_mass_in_electron_masses": {"300 K": [6.3, 6.3, 6.5, 8.3], "600 K": [12, 12, 12, 14], "900 K": [18, 18, 18, 19]}, "seebeck_mass_in_electron_masses": {"300 K": [5.3, 5.3, 5.4, 5.2], "600 K": [5.2, 5.2, 5.2, 5.1], "900 K": [5.0, 5.0, 5.0, 4.9]}, "highest_power_factor_over_relaxation_time_1e10_W_per_m_K2_s": {"300 K": 6.7, "600 K": 8.7, "900 K": 9.4}, "doping_at_that_power_factor_per_cm3": {"300 K": 5e+20, "600 K": 1e+21, "900 K": 1e+21}, "seebeck_coefficient_at_that_power_factor_microvolt_per_K": {"300 K": 180, "600 K": 207, "900 K": 251}, "gap_of_these_bands_eV": 5.77}, "ground_state": {"method": "r²SCAN", "program": "dft", "energy_above_hull_meV_per_atom": 0, "magnetic_order": "none"}, "notes_on_the_results": {"notes": ["The holes are so heavy that they may hop rather than move in bands, which the calculation assumes.", "The bands are r²SCAN's, corrected by a fit to HSE06's own levels at 33 k-points. Near the edges the fit misses a point that is left out of it by about 1 meV, on average.", "The bands have a gap of 5.77 eV, against a gap of 4.61 eV in r²SCAN.", "These bands leave out spin–orbit coupling, which in so large a cell could need more than the 108 GiB of memory that we gave a run. It would change the coefficient wherever it splits or moves a band's edge. In the DFT code's r²SCAN, the bands have a gap of 4.60 eV with it, and a gap of 4.61 eV without.", "The sums count the calculated bands' states within 1.2 eV of the band edges, with BoltzTraP2's limit on the Fermi function's argument (fd._FD_XMAX) set to 60. For the second set, our script finds the mean squared velocity at each energy in bins of 0.005 meV, on up to eight randomly shifted k-meshes.", "BoltzTraP2 interpolated the bands from 225 k-points that symmetry leaves distinct, and misses further points near the edges by about 2 meV. The crystal's lattice planes lie up to 13.4 Å apart, so each k-point near a band edge was put on a line of 16 across the zone, at right angles to those planes. As a check, the sums were repeated with lines of half as many, and with a Fourier series that is smoother from one line to the next, each time with other random shifts. That changes the given tables of Seebeck coefficients and conductivities by 5% or less, with a coefficient's size taken as at least 86 μV/K and at most 500. Any that it changes by over 5%, or doesn't give, is null, as is an axis's coefficient wherever its conductivity is. So is any mass or power factor that rests on one, or itself changes by over 10%, or whose best doping isn't settled.", "The highest power factor is sought among the dopings of 10¹⁷ to 10²¹ per cm³ that give the coefficient the carriers' own sign, and leave the Fermi level within 0.5 eV of the gap. At 600 and 900 K it is still rising at one of those limits."]}, "run_times": {"this_property": ["r²SCAN single point with band energies, 4 runs (68 atoms, 8 k-points): from 21 s (bands at 3 k-points) to 62 s (bands at 40 k-points) on 16 vCPUs (AMD EPYC), summing to 2.8 min.", "Gaussian-process model of a hybrid's correction to the bands, 3 runs: 1 to 2 s each on 4 vCPUs (Intel Xeon), summing to 5 s.", "HSE06 single point with band energies, 5 runs (68 atoms, 4 k-points, bands at 6 k-points, light settings): 47 to 60 s each on 32 vCPUs (AMD EPYC), summing to 4.5 min.", "r²SCAN single point with band energies, 4 runs (68 atoms, 8 k-points): from 61 s (bands at 42 k-points) to 2.9 min (bands at 43 k-points) on 16 vCPUs (Intel Xeon), summing to 8.1 min.", "BoltzTraP2, band interpolation and Boltzmann transport, 3 runs (68 atoms, 76 bands): from 34 s (125 irreducible k-points) to 59 s (225 irreducible k-points) on 4 vCPUs (AMD EPYC), summing to 2.2 min.", "Together these used 5.4 vCPU-hours."]}}